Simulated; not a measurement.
{"formula": "CuPH2Se4", "space_group": "P1", "property": "effective masses", "method": {"name": "r²SCAN without spin–orbit coupling or phonons, as the bare bands' conductivity masses, averaged over each edge's carriers at 300 K", "program": "The DFT code and BoltzTraP2 26.3.1", "known_error": "In our tests against HSE06 with spin–orbit coupling, r²SCAN's mean masses were 8% off for the electrons of 12 semiconductors and 13% off for the holes of nine, which were mostly too light."}, "notes": ["A carrier's mass is the harmonic mean over directions.", "The distance to the next band is the least at one k-point, among the states within 0.1 eV of the edge.", "Coordinates of k are in the reciprocal axes of the conventional cell.", "The remaining notes are on the crystal's structure and ground state.", "r²SCAN puts Cu's and Ag's filled d levels too high, so such a compound's gap is typically 0.6 to 1.1 eV too narrow, and can close."], "structure": {"cell": {"a": 5.676, "b": 5.861, "c": 6.384, "alpha": 115.35, "beta": 115.17, "gamma": 91.23}, "sites": [["Cu", "1a", 0, 0, 0], ["P", "1a", 0.7617, 0.2464, 0.5061], ["H", "1a", 0.318, -0.0162, 0.4915], ["H", "1a", 0.647, 0.5317, 0.9207], ["Se", "1a", 0.1128, 0.1819, 0.7743], ["Se", "1a", 0.3836, 0.8997, 0.2695], ["Se", "1a", 0.6332, 0.6109, 0.725], ["Se", "1a", 0.8195, 0.325, 0.2283]], "relaxed_in": "r²SCAN", "starting_structure": "a calculated one from the Alexandria database"}, "values": {"electron_mass_mₑ": 1.5, "electron_masses_by_direction_mₑ": {"at 18° from [1−1−1]": 1.0, "at 17° from [111]": 1.6, "at 8° from [01−1]": 2.4}, "electron_density_of_states_mass_mₑ": 2.2, "effective_density_of_conduction_states_at_300_K_per_cm3": 8.2e+19, "conduction_bottom_at": "near k = (−0.54, 0.38, 0.19)", "distance_to_the_next_conduction_band_eV": 1.1, "hole_mass_mₑ": 1.5, "hole_masses_by_direction_mₑ": {"at 17° from [111]": 0.92, "at 15° from [1−11]": 1.8, "at 5° from [1−1−1]": 3.0}, "hole_density_of_states_mass_mₑ": 1.9, "effective_density_of_valence_states_at_300_K_per_cm3": 6.7e+19, "valence_top_at": "zone-boundary point k = (0.5, 0.5, −0.5)", "distance_to_the_next_valence_band_eV": 0.02}, "ground_state": {"method": "r²SCAN", "program": "dft", "energy_above_hull_meV_per_atom": 24, "magnetic_order": "none"}, "run_times": {"this_property": ["r²SCAN single point with band energies, 5 runs (8 atoms, 4×4×4 k-mesh): from 7 s (bands at 267 k-points) to 18 s (bands at 320 k-points) on 16 vCPUs (Intel Xeon), summing to 59 s.", "r²SCAN single point with band energies (8 atoms, 4×4×4 k-mesh, bands at 1 k-point): 10 s on 4 vCPUs (Intel Xeon).", "BoltzTraP2, band interpolation and Boltzmann transport (8 atoms, 4 bands, 721 irreducible k-points): 14 s on 4 vCPUs (Intel Xeon).", "Together these used 17 vCPU-minutes."]}}